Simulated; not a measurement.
{"formula": "NbCo3", "space_group": "P6_3mc", "property": "relaxed structure and ground state", "method": {"name": "r²SCAN+D4", "program": "dft", "in_general": "The crystal is relaxed with density functional theory in a plane-wave PAW code, using r²SCAN+D4, with spin. That is r²SCAN, a meta-GGA functional, with the D4 correction for dispersion forces. DFT starts from a learned potential's guess (PET-MAD or PET-OMat) where that lies near the starting structure, and from the starting structure too where the guess goes far. A few collinear magnetic orders are tried wherever a moment survives, and the relaxation keeps the starting symmetry unless such an order lowers it. All this is at 0 K, for perfectly ordered crystals, without zero-point energy, spin–orbit coupling or a Hubbard U. D4 adds an attraction between pairs of atoms, whose strength goes by their elements, their numbers of neighbours and their estimated charges, and a term for triples. For many elements the pairs' strength can change abruptly with the number of neighbours, which put steps of up to 40 meV per atom in the energies of their measured crystals as we scaled the cells. Such steps turned up with Be, Na, Mg, K, Ca, Cr, Mn, Fe, Co, Ni, Rb, Sr, Tc, Ru, Pd, In, Sn, Cs, Ba, Eu, Re, Os, Tl and Pb, though seldom with some of them. Smaller ones, of up to about 7 meV per atom, also turned up with some of the other elements, most often Mo and W.", "caveats": ["In our tests, without D4, r²SCAN made most magnetic metals' net moments too large, a few by over half. A weak moment can be several times too large, and even a large one may not be real.", "r²SCAN puts the magnetic metals Cr, Fe and Co too low in energy beside many of their compounds, so one that has been made can seem unstable, most of all where that element is among its competing phases. In our tests, the formation energies of CoSb, Co₂P, Zr₂Co, HfCo₂, FeGe, FeSi and Cr₃Si lay about 0.1 to 0.2 eV per atom above measured ones, but those of Pt's alloys with Cr or Fe (CrPt₃, FePt, FePt₃ and Fe₃Pt) lay about as far below.", "The real crystal is a Laves phase of the MgNi₂ type, with Co on a quarter of the Nb sites. This is an ordered model of it."]}, "notes": ["r²SCAN puts the magnetic metals Cr, Fe and Co too low in energy beside many of their compounds, so one that has been made can seem unstable, most of all where that element is among its competing phases. In our tests, the formation energies of CoSb, Co₂P, Zr₂Co, HfCo₂, FeGe, FeSi and Cr₃Si lay about 0.1 to 0.2 eV per atom above measured ones, but those of Pt's alloys with Cr or Fe (CrPt₃, FePt, FePt₃ and Fe₃Pt) lay about as far below.", "In our tests, without D4, r²SCAN made most magnetic metals' net moments too large, a few by over half. A weak moment can be several times too large, and even a large one may not be real.", "The dispersion term of r²SCAN+D4 can change abruptly with an atom's number of neighbours. As we scaled measured crystals' cells, this put steps of up to 9 meV per atom in the energies of some with Co. We didn't check this crystal or its elements' references for such a step. One could make its cell and energy wrong."], "structure": {"cell": {"a": 4.708, "c": 15.57}, "sites": [["Nb", "2a", 0, 0, 0], ["Nb", "2a", 0, 0, 0.1911], ["Nb", "2b", "1/3", "2/3", 0.2629], ["Co", "2b", "1/3", "2/3", 0.4424], ["Co", "2b", "1/3", "2/3", 0.7237], ["Co", "2b", "1/3", "2/3", 0.9735], ["Co", "6c", 0.1645, 0.8355, 0.851], ["Co", "6c", 0.4989, 0.5011, 0.5967]], "relaxed_in": "r²SCAN+D4", "starting_structure": "a calculated one from the Materials Project", "before_relaxation": {"space_group": "P6_3mc", "cell": {"a": 4.72, "c": 15.472}, "sites": [["Nb", "2a", 0, 0, 0], ["Nb", "2a", 0, 0, 0.19], ["Nb", "2b", "1/3", "2/3", 0.2693], ["Co", "2b", "1/3", "2/3", 0.4484], ["Co", "2b", "1/3", "2/3", 0.7239], ["Co", "2b", "1/3", "2/3", 0.9725], ["Co", "6c", 0.1648, 0.8352, 0.8505], ["Co", "6c", 0.4997, 0.5003, 0.5988]]}}, "values": {"volume_Å3_per_atom": 12.45, "density_g_per_cm3": 8.99, "formation_energy_eV_per_atom": -0.029, "band_gap_eV": 0.0, "magnetic_order": "ferromagnetic", "net_spin_moment_μB_per_formula_unit": 4.81, "largest_atomic_spin_moment_μB": 1.81}, "notes_on_the_results": {"notes": ["Relaxed NbCo₃: space group P6_3mc, 24 atoms in the primitive cell, 12.45 Å³ per atom, 8.99 g/cm³", "Neighbours: Nb1 has 15 Co at 2.68 to 2.86 Å and 1 Nb at 2.98 Å. Nb2 has 12 Co (3 at 2.77, 6 at 2.78 and 3 at 2.83 Å) and 4 Nb (3 at 2.94 and 1 at 2.98 Å). Nb3 has 13 Co (6 at 2.72, 4 at 2.79 and 3 at 2.93 Å) and 3 Nb at 2.94 Å. Co1 has 12 Co (6 at 2.75 and 6 at 2.76 Å) and 4 Nb (1 at 2.79 and 3 at 2.86 Å). Co2 has 6 Co (3 at 2.39 and 3 at 2.41 Å) and 6 Nb (3 at 2.77 and 3 at 2.79 Å) [icosahedron]. Co3 has 9 Co (3 at 2.35, 3 at 2.36 and 3 at 2.76 Å) and 3 Nb at 2.75 Å [icosahedron]. Co4 has 8 Co (6 at 2.32 to 2.41 and 2 at 2.75 Å) and 4 Nb (1 at 2.68, 2 at 2.72 and 1 at 2.83 Å) [icosahedron]. Co5 has 7 Co (6 at 2.34 to 2.39 and 1 at 2.76 Å) and 5 Nb (2 at 2.78, 2 at 2.79 and 1 at 2.93 Å) [icosahedron].", "Formation energy: −0.029 eV per atom, from bcc Nb (space group Im-3m) and ferromagnetic fcc Co (space group Fm-3m; r²SCAN+D4 puts this form 26 meV per atom lower than hcp Co).", "Magnetism: ferromagnetic, with a net moment of 4.81 μB per formula unit (μ₀M = 1.126 T). The moments within atomic spheres, whose radii are about 0.4 of each atom's shortest bond and so grow with it, are Nb1 −0.30, Nb2 0.27, Co1 1.81, Co2 1.73, Co3 1.71, Co4 1.74, Co5 1.71 μB. The opposed moments on Nb are too small to count in the order's name, and over 0.5 μB they would make it ferrimagnetic.", "This is the lowest state found from 32 collinear starts. On the structure relaxed from parallel spins, rougher runs with fewer k-points give the states these energies in meV per Co, by the share of pairs that are opposed: parallel, 0; none of Co3–Co4 at 2.35 Å, none of Co3–Co5 at 2.36 Å, all of Co2–Co5 at 2.39 Å, none of Co2–Co4 at 2.41 Å and none of Co1–Co4 at 2.75 Å, +26; none of Co3–Co4 at 2.35 Å, all of Co3–Co5 at 2.36 Å, none of Co2–Co5 at 2.39 Å, none of Co2–Co4 at 2.41 Å and none of Co1–Co4 at 2.75 Å, +27. With each relaxed and with the full k-points, the best other state lies 20 meV per Co higher. The list leaves out further states, from +33 up.", "Band gap (r²SCAN+D4): none, so it is a metal. The density of states at the Fermi level, averaged over about 0.1 eV, is 1.17 per eV per atom. Its spin polarisation is 29%, in favour of the minority spin."]}, "run_times": {"this_calculation": ["The learned potential PET-OMat, first guess at the structure, which DFT may not use (24 atoms): 7 s on 4 vCPUs (Intel Xeon).", "r²SCAN+D4 single point (24 atoms, 50 k-points, spin-polarised): 2.0 min on 4 vCPUs (AMD EPYC).", "r²SCAN+D4 single point, 15 runs (24 atoms, 192 k-points, spin-polarised, light settings): 50 s to 14 min each on 16 vCPUs, summing to 99 min.", "r²SCAN+D4 single point, 2 runs (48 atoms, spin-polarised, light settings): 15 min (96 k-points) and 21 min (128 k-points) on 32 vCPUs (AMD EPYC).", "r²SCAN+D4 relaxation, 4 runs (spin-polarised): from 1.8 min (24 atoms, 192 k-points, 7 steps) to 4.4 min (48 atoms, 64 k-points, 6 steps) on 16 vCPUs, summing to 12 min.", "r²SCAN+D4 single point (24 atoms, 192 k-points, light settings): 59 s on 4 vCPUs (Intel Xeon).", "r²SCAN+D4 single point, 18 runs (spin-polarised): from 19 s (24 atoms, 192 k-points, light settings) to 4.9 min (24 atoms, 484 k-points) on 16 vCPUs, summing to 23 min.", "r²SCAN+D4 single point, with its SCF unconverged, 2 runs (48 atoms, spin-polarised, light settings): 7.7 min (128 k-points) and 11 min (96 k-points) on 16 vCPUs (AMD EPYC).", "r²SCAN+D4 single point with band energies (24 atoms, 484 k-points, bands at 90 k-points, spin-polarised): 2.1 min on 16 vCPUs (AMD EPYC).", "Together these used 61 vCPU-hours."]}}